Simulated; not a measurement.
{"formula": "TiFeP", "space_group": "Pnma", "property": "surface energy and work function", "of": {"face": "(0 0 1)", "termination": "Ti, with P at 0.27 Å beneath it as cut"}, "method": {"name": "r²SCAN on a slab", "program": "dft", "known_error": "In our r²SCAN tests on four faces of Fe and Ni, work functions were 0.25 to 1.0 eV too low, and Fe's mean surface energy matched measurement; other magnets' are untested."}, "notes": ["The slab was started in the crystal's magnetic order, and no other was tried at the face.", "The surface stress is rough: in our test on one face of a metal, it went from 0.8 to 1.9 N/m with the mesh and the thickness.", "The moments are sizes, for each element's outermost atoms, however deep those lie. Each is within a sphere whose radius is about 0.4 of its atom's shortest bond, so a change in that bond at the face changes the value by that alone.", "The cut breaks 28.6 Ti–Fe (2.78 to 2.90 Å), 19.1 Ti–P (2.57 Å), 9.5 Fe–P (2.32 Å) and 9.5 Ti–Ti (3.27 Å) bonds per nm², for the two new faces together.", "The slab is bare and stoichiometric. A learned potential (PET-OMat) chose its cut and starting positions, from which r²SCAN relaxed it. A reconstruction may have been missed, and no other thickness was tried.", "The remaining notes are on the crystal's structure and ground state.", "r²SCAN puts the magnetic metals Cr, Fe and Co too low in energy beside many of their compounds, so one that has been made can seem unstable, most of all where that element is among its competing phases.", "r²SCAN can give a metal moments that are too large, or that the real one lacks, and can choose the wrong order."], "values": {"surface_energy_J_per_m2": 2.29, "work_function_eV": 3.99, "tensile_surface_stress_averaged_over_directions_N_per_m": 1.6, "outer_atoms_move_out_from_slab_middle_A": {"Ti": -0.11}, "moment_within_spheres_of_topmost_atoms_μB": {"Fe": 2.58}, "their_moment_within_spheres_in_the_crystal_μB": {"Fe": 2.05}}, "structure": {"cell": {"a": 6.115, "b": 3.433, "c": 7.19}, "sites": [["Ti", "4c", 0.0344, 0.25, 0.1691], ["Fe", "4c", 0.1356, 0.25, 0.5634], ["P", "4c", 0.2604, 0.25, 0.8688]], "relaxed_in": "r²SCAN", "starting_structure": "a calculated one from the Materials Project", "slab": {"atoms": 24, "thickness_A": 14.4, "surface_cell": {"a": 3.43, "b": 6.11, "gamma": 90.0}}}, "ground_state": {"method": "r²SCAN", "program": "dft", "energy_above_hull_meV_per_atom": 16, "magnetic_order": "antiferromagnetic"}, "notes_on_the_results": {"notes": ["Another cut of this face gives 2.27 J/m².", "The remaining notes are on the crystal's structure and ground state.", "The crystal lies 16 meV per atom above another structure of this formula, one from the Materials Project in space group P-62m."]}, "run_times": {"this_property": ["The learned potential PET-OMat, first guess at the structure, which DFT may not use (12 atoms): 7 s on 4 vCPUs (AMD EPYC).", "The learned potential PET-OMat, screening and relaxations of candidate slabs, 3 runs (at most 96 atoms): from 46 s (1 face) to 3.7 min (13 faces) on 16 vCPUs (AMD EPYC), summing to 5.3 min.", "r²SCAN relaxation in a fixed cell, 5 runs (spin-polarised, cell with vacuum): from 60 s (24 atoms, 66 k-points, 6 steps) to 5.2 min (48 atoms, 33 k-points, 6 steps) on 16 vCPUs (AMD EPYC), summing to 15 min.", "r²SCAN single point, 9 runs (spin-polarised): from 39 s (12 atoms, 1,440 k-points) to 6.8 min (48 atoms, 64 k-points, cell with vacuum) on 16 vCPUs (AMD EPYC), summing to 21 min.", "Together these used 11 vCPU-hours.", "These runs were for 5 cuts of its faces together."]}}